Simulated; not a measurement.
{"formula": "BiMgVO5", "space_group": "P2_1/c", "property": "point defect", "of": {"defect": "Mo on V's site"}, "method": {"name": "r²SCAN supercell at one k-point, searched from several starting structures in PBEsol, relaxed in VASP, given its energies by single points in our DFT code, corrected for its size, and set against HSE06's band edges", "program": "VASP 6.6.1 for the supercells' structures, with our DFT code for their energies, our DFT code for the band edges and the permittivity, and pydefect 0.10.1 for the correction", "known_error": "Twenty donors' levels were 0.15 eV from measured ones on average, but the seven deeper than 0.1 eV were 0.4 off and the worst 1.4; formation energies were 0.5 eV off for Schottky and Frenkel pairs, nearly all in halides, and a like calculation of neutral oxygen vacancies was 0.8 eV off. All those tests but the oxygen vacancies' had VASP's energies for the supercells, and not our DFT code's. The cells weren't relaxed again in our DFT code, which would usually change the energies only slightly. A capture's relaxation and emission peak are more sensitive to that."}, "notes": ["Charges from +1 to −1 were calculated, in a supercell of 96 atoms whose images lie 10.4 Å apart. There, at one mean-value k-point, away from Γ, VASP relaxed twelve defect structures with PBEsol, and then, with r²SCAN, the best at each charge that the defect held. A relaxation stops, often at its first step in the second functional, once it is predicted to gain under 4 meV more in the first or 8 meV in the second, and that gain is counted. One that runs out of steps may have up to 50 meV left. The size correction (after Kumagai and Oba) uses a static permittivity of 9 to 22 by axis.", "Each charge's spin was chosen at a k-point that splits degenerate levels, and in PBEsol unless another came close there, so a higher one may be the true one. Only the nearest neighbours are listed, so longer bonds may be left out. In such a compound of Bi and V, HSE06's gap may be too wide as well as too narrow, and the levels' depths err with it. The edges' error also passes into the formation energies of charged states, and of those with a shallow or localised carrier.", "The remaining notes are on the crystal's structure and ground state.", "With spin–orbit coupling a gap in r²SCAN is usually too narrow, so it needn't be nearer the real one than the gap without."], "caution": "Some of these results are doubtful; see the notes after them.", "values": {"host_band_gap_eV": 4.4, "stable_charges": [1, 0], "further_charges_may_be_stable": true, "transition_levels": [{"charges": "+1/0", "above_valence_band_eV": 3.25, "below_conduction_band_eV": 1.15, "kind": "electron localised at the defect"}], "formation_energy_with_fermi_level_at_valence_band_top_eV": {"+1": -2.43, "0": 0.82, "-1": 5.27}, "formation_energy_with_fermi_level_in_mid_gap_eV": -0.24, "growth_for_these_energies": {"favours_the_defect": "most", "chemical_potentials_from_elements_at_0_K_eV": {"Mo": -2.31, "V": -4.03}, "in_equilibrium_with": ["elemental Bi", "solid MgO from the Materials Project", "solid Bi₂MoO₆ from the Materials Project", "solid MgMoO₄ from the Materials Project"]}, "unpaired_electrons": {"+1": 0, "0": 1}, "capture_of_a_carrier": {"charge_before": 0, "captures": "hole", "zero_phonon_line_eV": 3.25, "relaxation_energy_eV": 0.98, "mean_phonon_energy_meV": 72, "huang_rhys_factor": 13.5, "classical_barrier_to_nonradiative_capture_eV": 1.32, "emission_peak_if_radiative_eV": 2.27, "emission_width_at_300_K_eV": 0.67}}, "structure": {"cell": {"a": 5.31, "b": 11.605, "c": 7.847, "beta": 113.03}, "sites": [["Bi", "4e", 0.0656, 0.0947, 0.1796], ["Mg", "4e", 0.4491, 0.079, 0.8236], ["V", "4e", 0.1897, 0.6492, 0.9732], ["O", "4e", 0.1493, 0.1729, 0.6311], ["O", "4e", 0.2373, 0.0261, 0.9837], ["O", "4e", 0.2569, 0.5731, 0.1741], ["O", "4e", 0.2958, 0.5699, 0.8261], ["O", "4e", 0.3261, 0.7145, 0.5155]], "relaxed_in": "r²SCAN", "starting_structure": "a calculated one from the Materials Project"}, "ground_state": {"method": "r²SCAN", "program": "our DFT code", "energy_above_hull_meV_per_atom": 0, "magnetic_order": "none"}, "notes_on_the_results": {"notes": ["Aligned by the mean electrostatic potential, HSE06's valence-band top lies 0.50 eV below r²SCAN's, and its conduction-band bottom 0.45 eV above r²SCAN's, whose gap is 3.44 eV with the supercell's settings. These values leave out spin–orbit coupling, which narrows the ground state's gap by 0.11 eV. Unless it is said below, a deep level stays put while those edges move, so its depth changes by that edge's shift.", "The formation energies and levels are from single points in our DFT code with r²SCAN, at the same k-point, on the structures that VASP relaxed: the perfect cell's and the defect's at charges of +1, 0 and −1, and also as the trapped electron distorts it. The elements' energies are our DFT code's too, as the chemical potentials are. The structures, the spins, the orbitals that decide which states count and the relaxation that follows a capture are VASP's. So are r²SCAN's own gap and band edges above, and the energy by which the perfect crystal traps a carrier, which therefore compares only roughly with the energies here.", "At the level (+1/0) the electron is localised on a single V (one with 4 O neighbours). Its energy is taken from the orbital that it fills, in the distorted cell with that orbital empty, since r²SCAN would spread it out, and moves with the conduction-band bottom from r²SCAN to HSE06. It isn't known whether the defect can turn negative, since no starting structure put a second electron into the first one's distortion.", "At a charge of +1, it has 4 O at 1.76 Å, where V had 4 O at 1.68 to 1.73 Å. At a charge of 0 the defect has the localised electron. 75% of its orbital is on one V, with 6% on one O nearby. The V's 4 bonds to O, of 1.69 to 1.75 Å, lengthen by between 0.03 and 0.08 Å.", "At a charge of −1 it or the atoms near it can rearrange, but the best such structure that was found misses being stable by 0.05 eV where it comes nearest: it has 4 O at 1.83 to 1.86 Å, where V had 4 O at 1.68 to 1.73 Å, and one O atom has moved 0.8 Å off its site.", "At a charge of 0 the defect can capture a hole from the valence-band top, which frees 3.25 eV. The atoms then move, by 2.9 amu^½ Å in mass-weighted distance, and give 0.98 eV to phonons, so the emission peaks at 2.27 eV. Of that relaxation, 0.30 eV is the correction for the cell's size, mostly for the ions' polarisation beyond it. The motion and its forces are only those within the cell. By the forces that set off that motion, the phonons' mean energy is 72 meV, and so the Huang–Rhys factor is 14. That makes the band 0.63 eV wide at half its height in the cold, and 0.67 eV at 300 K. The two states' parabolas cross 1.3 eV up, which is the classical barrier to capture without light. Any error in HSE06's gap passes into these energies. Stiff modes rule the phonons' mean energy, so the Huang–Rhys factor is a lower bound. This isn't the light of a transition within Mo's own d or f shells, which wasn't calculated. The hole is taken from its band's edge, though by this method it first traps itself in this crystal, by 0.47 eV, which would lower the zero-phonon line by as much. In our tests in GaN, this method's emission peaks were 0.15 to 0.9 eV too low.", "Where Mo has a partly filled d or f shell, its levels are less sure, since r²SCAN misplaces such a shell. At a charge of −1 a state with two unpaired electrons lay lowest in PBEsol, but had some of its charge in a band. So the one that was kept, with no unpaired electrons, may be an excited state, and that charge more stable than it seems. At a charge of −1 the extra electrons spread widely from each of the search's usual starting structures that settled in PBEsol, whose conduction band lies too low. So four distorted starting structures were relaxed again at a k-point where that band lies 0.11 eV higher. The lowest structure that kept those electrons localised was relaxed in r²SCAN at the usual k-point, and kept them there too.", "By this method an electron also traps itself in the perfect crystal, by 0.79 eV, so no more than the rest of its depth binds it to the defect.", "O₂ is taken as no richer than at 1000 K and 1 bar, and all else is at 0 K. With the Fermi level less than 2.43 eV above the valence-band top its energy is below zero, so it would form until it had pushed the Fermi level back.", "The remaining notes are on the crystal's structure and ground state.", "Learned potentials relaxed some other structures of this formula and put them higher, and DFT didn't calculate them, so one may still be lower.", "The ground state's band edges weren't searched for again with spin–orbit coupling, so its gap with that may be too wide.", "Without spin–orbit coupling, a wide gap in r²SCAN of an oxide of Bi is typically within about 10% of the measured edge of absorption."]}, "run_times": {"this_property": ["Our DFT code, r²SCAN single point (32 atoms, 24 k-points): 20 s on 4 vCPUs (AMD EPYC).", "Our DFT code, HSE06 single point with band energies (32 atoms, 12 k-points, bands at 5 k-points): 3.6 min on 16 vCPUs (AMD EPYC).", "Our DFT code, r²SCAN single point with band energies (32 atoms, 48 k-points, bands at 4 k-points): 12 s on 16 vCPUs (AMD EPYC).", "Our DFT code, r²SCAN DFPT Γ-point phonons, permittivity and Born charges with their ground state (32 atoms, 24 k-points, further k-points of its own for the field's response): 99 s on 16 vCPUs (AMD EPYC).", "pydefect, finite-size charge corrections, 22 runs: 2 to 4 s each on 4 vCPUs, summing to 52 s.", "Our DFT code, r²SCAN single point, 5 runs (96 atoms, 1 k-point): from 32 s (charged cell) to 3.5 min (spin-polarised) on 4 vCPUs (Intel Xeon), summing to 9.3 min.", "Our DFT code, r²SCAN single point with band energies (32 atoms, 48 k-points, bands at 13 k-points): 83 s on 4 vCPUs (Intel Xeon).", "Its runs, timed or not, include those on the perfect crystal, and any on an element, but not those behind its hull of competing phases."]}}